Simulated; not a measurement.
{"formula": "Hg3In2Se6", "space_group": "R3", "property": "relaxed structure and formation energy", "method": {"name": "r²SCAN+rVV10", "program": "dft"}, "notes": ["A learned potential took the relaxation's first steps, and DFT finished it. No distortion of lower symmetry was looked for, except any that an order of spins or orbitals brings, so the crystal may be unstable against one.", "The values with spin–orbit coupling rest on a further run, with no atom moved. All the others leave it out.", "The hull is built from a list of measured and predicted phases of these elements, in the same method. Most of those were relaxed by a learned potential and then loosely by DFT, which in a few left the potential's cell as it was.", "A label such as In1 counts that element's sites, in the structure's order.", "The formation energy is relative to solid Hg, fcc In and trigonal Se.", "Our list of phases has no other structure of this formula, so none was compared.", "With spin–orbit coupling a gap in r²SCAN+rVV10 is usually too narrow, so it needn't be nearer the real one than the gap without."], "caution": "Some of these results are doubtful; see the notes after them.", "structure": {"cell": {"a": 7.307, "c": 20.581}, "sites": [["Hg", "9b", 0.0032, 0.297, 0], ["In", "3a", 0, 0, 0.1659], ["In", "3a", 0, 0, 0.4978], ["Se", "3a", 0, 0, 0.2917], ["Se", "3a", 0, 0, 0.624], ["Se", "3a", 0, 0, 0.9318], ["Se", "9b", 0.0016, 0.3164, 0.7936]], "relaxed_in": "r²SCAN+rVV10", "before_relaxation": {"source": "a calculated one, made by putting other elements into a structure from the Materials Project or the Crystallography Open Database and relaxing it with the learned potential PET-OMat", "space_group": "R3", "cell": {"a": 7.523, "c": 20.978}, "sites": [["Hg", "9b", 0.0052, 0.3036, 0], ["In", "3a", 0, 0, 0.1657], ["In", "3a", 0, 0, 0.5002], ["Se", "3a", 0, 0, 0.2914], ["Se", "3a", 0, 0, 0.6263], ["Se", "3a", 0, 0, 0.9372], ["Se", "9b", 0.0003, 0.3255, 0.7948]]}}, "values": {"formation_energy_eV_per_atom": -0.436, "energy_above_hull_meV_per_atom": 22, "cohesive_energy_eV_per_atom": 2.59, "band_gap_eV": 0.49, "gap_is_direct": true, "least_direct_gap_eV": 0.49, "density_g_per_cm3": 6.83, "volume_Å3_per_atom": 28.84, "magnetic_order": "none", "formation_energy_with_spin_orbit_eV_per_atom": -0.444, "band_gap_with_spin_orbit_eV": 0.38, "least_direct_gap_with_spin_orbit_eV": 0.38, "dimensions_of_bonding": 3, "is_polar": true, "nearest_neighbours_Å": {"Hg–Se": 2.57, "In–Se": 2.59}, "neighbours": {"Hg": "4 Se at 2.57 to 2.75 Å [HgSe₄ tetrahedron, angles 101 to 130°]", "In1 and In2": "4 Se at 2.59 to 2.63 Å [InSe₄ tetrahedron]", "Se1 and Se2": "1 In at 2.59 to 2.60 Å and 3 Hg at 2.71 to 2.75 Å", "Se3": "3 Hg at 2.57 Å", "Se4": "2 In at 2.62 and 2.63 Å and 1 Hg at 2.64 Å"}, "shortest_distances_of_other_pairs_Å": {"Hg–Hg": 3.74}, "lowest_mixture_of_other_formulas": [{"formula": "HgIn2Se4", "space_group": "I-4", "share_of_atoms": 0.636, "formation_energy_eV_per_atom": -0.576, "structure_is_from": "the Materials Project"}, {"formula": "HgSe", "space_group": "P3_221", "share_of_atoms": 0.364, "formation_energy_eV_per_atom": -0.254, "structure_is_from": "the Materials Project"}], "energy_above_that_mixture_meV_per_atom": 22}, "notes_on_the_results": {"notes": ["With a gap as narrow as this crystal's, r²SCAN+rVV10 can put the wrong valley lowest, as it does in Ge.", "Through its 4 Se, Hg shares corners with 6 Hg (Hg–Se–Hg 93 to 110°) and 4 In. Through its 4 Se, each In shares corners with 6 Hg and 3 In (In–Se–In 107°).", "The HgSe in the mixture lies 24 meV per atom below its usual form, which is in space group F-43m (COD 9000047).", "No moments survive from a start with parallel spins.", "The band gap is direct, at Γ.", "Spin–orbit coupling changes the gap by at most a third, and on average narrows the direct gaps by under a third of the least one, so the bands are taken not to be inverted by it.", "In r²SCAN+rVV10, a gap as narrow as this crystal's is often half the real one, or less."], "on_the_method": {"known_error": "On compounds with a large volume per atom in our tests, it missed measured formation enthalpies by 0.06 eV per atom and volumes by 1.7% on average. Its competing phases and elements may have used any of our builds. Put on one zero, their energies agreed within 0.13 meV per atom in nine of ten, but about one magnetic run in fifty ended in another state."}}, "run_times": {"relaxation_and_ground_state": ["The learned potential PET-MAD, first guess at the structure, which DFT may not use (11 atoms): 9 s on 4 vCPUs (AMD EPYC).", "r²SCAN+rVV10 single point, 4 runs (11 atoms): from 11 s (3×3×3 k-mesh, spin-polarised) to 20 s (5×5×5 k-mesh) on 4 vCPUs, summing to 62 s.", "r²SCAN+rVV10 relaxation (11 atoms, 4×4×4 k-mesh, 6 steps): 34 s on 4 vCPUs (Intel Xeon 6975P-C).", "r²SCAN+rVV10 single point with band energies, 2 runs (11 atoms, 81 k-points): 14 s (bands at 7 k-points) and 65 s (bands at 88 k-points) on 4 vCPUs.", "r²SCAN+rVV10+SOC single point with band energies (11 atoms, 50 k-points, bands at 7 k-points): 56 s on 4 vCPUs (AMD EPYC).", "r²SCAN+rVV10+SOC single point with band energies (11 atoms, 50 k-points, with a search for the band edges over many further k-points): 23 s on 16 vCPUs (Intel Xeon).", "Together these used 22 vCPU-minutes."]}}